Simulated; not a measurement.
{"formula": "Ba3CaCuSi6O17", "space_group": "Ama2", "property": "magnetic ground state among collinear orders", "method": {"name": "r²SCAN+U (U = 3 eV on Cu)", "program": "dft", "known_error": "It can choose the wrong order, or give one to a crystal that really has none, and on three antiferromagnets of divalent Cu in our tests, r²SCAN with a U made the strongest coupling 1.3 to 1.9 times the measured one. Its competing phases and elements may have used any of our builds. Put on one zero, their energies agreed within 0.13 meV per atom in nine of ten, but about one magnetic run in fifty ended in another state."}, "notes": ["The moments are spins alone, and a site's is that within a sphere whose radius is about 0.4 of its atom's shortest bond.", "A label such as O4 counts that element's sites, in the structure's order.", "This is the lowest state found from ten collinear starts.", "In our tests on ten oxides and oxychlorides of divalent Cu, the gap in r²SCAN with a U missed measured ones by 0.4 eV on average, and was from 1.0 too narrow to 0.4 too wide."], "caution": "Some of these results are doubtful; see the notes after them.", "structure": {"cell": {"a": 16.084, "b": 7.094, "c": 14.415}, "sites": [["Ba", "4b", 0.25, 0.0332, 0], ["Ba", "8c", 0.113, 0.2585, 0.254], ["Ca", "4a", 0, 0, 0.0084], ["Cu", "4a", 0, 0, 0.5316], ["Si", "4b", 0.25, 0.0194, 0.4218], ["Si", "4b", 0.25, 0.0389, 0.6269], ["Si", "8c", 0.0891, 0.2651, 0.8796], ["Si", "8c", 0.0943, 0.2843, 0.6664], ["O", "4b", 0.25, 0.1289, 0.5222], ["O", "4b", 0.25, 0.1725, 0.3427], ["O", "4b", 0.25, 0.3167, 0.1351], ["O", "8c", 0.0057, 0.3049, 0.9384], ["O", "8c", 0.0097, 0.1933, 0.6268], ["O", "8c", 0.0746, 0.3511, 0.7745], ["O", "8c", 0.1084, 0.0442, 0.884], ["O", "8c", 0.1203, 0.4671, 0.6091], ["O", "8c", 0.1671, 0.123, 0.6777], ["O", "8c", 0.1692, 0.3804, 0.9233]], "relaxed_in": "r²SCAN+U (U = 3 eV on Cu)", "starting_structure": "a calculated one from the Materials Project"}, "values": {"magnetic_order": "ferromagnetic", "kind_of_order_is_decided_in_this_method": false, "net_moment_μB_per_formula_unit": 1.0, "magnetisation_T": 0.028, "site_moments_μB": {"Cu": 0.72, "O4": 0.06, "O5": 0.05}}, "ground_state": {"method": "r²SCAN+U", "program": "dft", "energy_above_hull_meV_per_atom": 8}, "notes_on_the_results": {"notes": ["The magnetic order is undecided, since the lowest states are too close to rank with confidence. One of them has opposed spins and no net moment, and the values are for another. The spins lie 7.1 Å or more apart and hardly couple, so they would be paramagnetic at all but the lowest temperatures.", "The electrons with a U may settle in several states, and this is the lowest that a search found in this cell."]}}